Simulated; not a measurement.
{"formula": "LaSiP3", "space_group": "Pna2_1", "property": "electric field gradients and quadrupole couplings", "method": {"name": "r²SCAN", "program": "dft", "known_error": "In our tests on 74 crystals, 83 quadrupole couplings of various elements lay typically 10% from the measured ones, and within 25% four times in five, though small ones can be far off."}, "notes": ["The gradients are for atoms at rest. Vzz is the tensor's principal value of largest size. A coupling is the size of eQVzz/h, for the isotope's tabulated quadrupole moment Q (Stone, IAEA, INDC(NDS)-0833, 2021). A site's number counts its element's sites in the structure's order."], "values": {"sites": {"La1": {"Vzz_1e21_V_per_m2": 9.4, "asymmetry": 0.65, "Vzz_axis": "along b (towards a neighbouring P)", "isotope": "139La", "quadrupole_coupling_size_MHz": 46.8, "highest_NQR_line_MHz": 9.6}, "La2": {"Vzz_1e21_V_per_m2": 8.25, "asymmetry": 0.34, "Vzz_axis": "at 78° to its shortest bond (to P)", "isotope": "139La", "quadrupole_coupling_size_MHz": 41.1, "highest_NQR_line_MHz": 8.7}, "Si1": {"Vzz_1e21_V_per_m2": -2.44, "asymmetry": 0.47}, "Si2": {"Vzz_1e21_V_per_m2": -2.54, "asymmetry": 0.46}, "P1": {"Vzz_1e21_V_per_m2": 5.99, "asymmetry": 0.5}, "P2": {"Vzz_1e21_V_per_m2": -5.14, "asymmetry": 0.24}, "P3": {"Vzz_1e21_V_per_m2": 6.15, "asymmetry": 0.14}, "P4": {"Vzz_1e21_V_per_m2": -6.09, "asymmetry": 0.14}, "P5": {"Vzz_1e21_V_per_m2": -12.0, "asymmetry": 0.64}, "P6": {"Vzz_1e21_V_per_m2": -12.1, "asymmetry": 0.64}}}, "structure": {"cell": {"a": 5.991, "b": 25.537, "c": 5.79}, "sites": [["La", "4a", 0.0253, 0.0899, 0.001], ["La", "4a", 0.0263, 0.4004, 0.5], ["Si", "4a", 0.0519, 0.794, 0.0803], ["Si", "4a", 0.1181, 0.2905, 0.0771], ["P", "4a", 0.0188, 0.3712, 0.9983], ["P", "4a", 0.025, 0.7877, 0.4675], ["P", "4a", 0.0297, 0.1244, 0.4989], ["P", "4a", 0.096, 0.2824, 0.4649], ["P", "4a", 0.1794, 0.5025, 0.2], ["P", "4a", 0.1809, 0.5023, 0.8071]], "relaxed_in": "r²SCAN", "starting_structure": "a calculated one from the Alexandria database"}, "ground_state": {"method": "r²SCAN", "program": "dft", "energy_above_hull_meV_per_atom": 0, "magnetic_order": "none"}, "notes_on_the_results": {"notes": ["The remaining notes are on the crystal's structure and ground state.", "At its size, the gap in r²SCAN is typically 20 to 40% too narrow, by our tests, and can be under half the real one."]}, "run_times": {"this_property": ["r²SCAN single point with electric field gradients (40 atoms, 50 k-points): 36 s on 16 vCPUs (AMD EPYC)."]}}